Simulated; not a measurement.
{"formula": "EuPO4", "space_group": "P2_1/c", "property": "the elastic constants, and the bulk, shear and Young's moduli, in HSE06+D3", "method": {"name": "small strains in HSE06, starting from the crystal as relaxed in HSE06+D3", "program": "dft", "run_in": "HSE06+D3", "as_run": ["The DFT code strained the relaxed crystal in HSE06+D3. Its stresses aren't corrected for its coarse k-mesh, since r²SCAN may not hold this insulator's state."], "in_general": "The crystal is relaxed in HSE06, with D3 dispersion if its ground state is in HSE06+D3 or has layers, chains or molecules, and strained slightly along each independent direction, in its magnetic order. Each cell's atoms are relaxed on a coarse k-mesh, and r²SCAN's change of stress on a fine one corrects for that, except in magnetic, correlated or nearly gapless insulators. The moduli are Hill's means at 0 K. The DFT code relaxes the crystal and each strained cell's atoms, and gives the stresses. Our own scripts combine them and fit the constants."}, "notes": ["The DFT code strained the relaxed crystal in HSE06+D3. Its stresses aren't corrected for its coarse k-mesh, since r²SCAN may not hold this insulator's state."], "structure": {"cell": {"a": 6.307, "b": 6.837, "c": 7.974, "beta": 126.33}, "sites": [["Eu", "4e", 0.1846, 0.1573, 0.2798], ["P", "4e", 0.3113, 0.6622, 0.1978], ["O", "4e", 0.1199, 0.6634, 0.6167], ["O", "4e", 0.188, 0.5041, 0.2508], ["O", "4e", 0.3406, 0.6028, 0.0274], ["O", "4e", 0.4065, 0.2117, 0.1203]], "relaxed_in": "HSE06+D3", "starting_structure": "a measured one from the Crystallography Open Database"}, "values": {"bulk_modulus_in_HSE06+D3_in_GPa": 132, "shear_modulus_in_HSE06+D3_in_GPa": 66, "Young's_modulus_in_HSE06+D3_in_GPa": 170}, "notes_on_the_results": {"notes": ["Elastic constants in GPa (atoms relaxed under strains of about 1%, x along a and y in the plane of a and b): C₁₁ = 268, C₁₂ = 72.5, C₁₃ = 82.1, C₂₂ = 251, C₂₃ = 82.0, C₃₃ = 214, C₄₄ = 62.3, C₅₅ = 58.0, C₆₆ = 57.3, C₁₅ = 1.7, C₂₅ = −18.3, C₃₅ = −17.4, C₄₆ = −14.1.", "A polycrystal, by Hill's mean: bulk modulus 132 GPa, shear modulus 66.1 GPa, Young's modulus 170 GPa, Poisson's ratio 0.29."]}, "run_times": {"this_calculation": ["HSE06+D3 relaxation in a fixed cell for the elastic constants, 9 runs (24 atoms, 36 k-points, spin-polarised): from 96 s (2 steps) to 6.1 min (6 steps) on 16 vCPUs, summing to 31 min."]}}